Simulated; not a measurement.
{"formula": "Tl2CeP2S7", "space_group": "P2_1/c", "property": "relaxed structure and ground state", "method": {"name": "vdW-DF3-opt2", "program": "VASP 6.6.1", "in_general": "The crystal is relaxed with density functional theory in VASP, a plane-wave PAW code, using vdW-DF3-opt2, a nonlocal van der Waals functional, with spin. DFT starts from a learned potential's guess (PET-MAD or PET-OMat) where that lies near the starting structure, and from the starting structure too where the guess goes far. A few collinear magnetic orders are tried wherever a moment survives, and the relaxation keeps the starting symmetry unless such an order lowers it. All this is at 0 K, for perfectly ordered crystals, without zero-point energy, spin–orbit coupling or a Hubbard U. VASP gives the energies, forces and stresses, and our own optimiser moves the atoms and the cell, with the stress corrected for the finite cutoff.", "caveats": ["Spin–orbit coupling, which is left out, may narrow or close this gap. In our tests on 202 insulators with thallium, pooled over methods from PBE and r²SCAN to hybrids and G₀W₀, it took 0.15 eV off the gap in the median, and up to 1.0.", "A partly filled f shell can have several states, which VASP didn't search, so this one may not be the lowest. We haven't tested this functional against measurements on such crystals."]}, "notes": ["Ce's 4f electrons are in the valence. Functionals often place such levels poorly, and we haven't tested vdW-DF3-opt2 on them.", "A partly filled f shell can have several states, which VASP didn't search, so this one may not be the lowest. We haven't tested this functional against measurements on such crystals."], "values": {"volume_Å3_per_atom": 24.8, "density_g_per_cm3": 4.66, "formation_energy_eV_per_atom": -0.768, "band_gap_eV": 0.17, "least_direct_gap_eV": 0.2, "magnetic_order": "antiferromagnetic", "net_spin_moment_μB_per_formula_unit": 0.0, "largest_atomic_spin_moment_μB": 0.95}, "structure": {"cell": {"a": 9.11, "b": 6.702, "c": 20.464, "beta": 107.68}, "sites": [["Tl", "4e", 0.1735, 0.0131, 0.3119], ["Tl", "4e", 0.2482, 0.5143, 0.4922], ["Ce", "4e", 0.3377, 0.0259, 0.6512], ["P", "4e", 0.0371, 0.0077, 0.4535], ["P", "4e", 0.4294, 0.5127, 0.3333], ["S", "4e", 0.0472, 0.2451, 0.6013], ["S", "4e", 0.0711, 0.7508, 0.1001], ["S", "4e", 0.2132, 0.0005, 0.7643], ["S", "4e", 0.2693, 0.0237, 0.4917], ["S", "4e", 0.4097, 0.0641, 0.2184], ["S", "4e", 0.4448, 0.7488, 0.3989], ["S", "4e", 0.4738, 0.2391, 0.8934]], "relaxed_in": "vdW-DF3-opt2", "starting_structure": "a measured one from the Crystallography Open Database", "before_relaxation": {"space_group": "P2_1/c", "cell": {"a": 9.27, "b": 6.675, "c": 20.486, "beta": 108.41}, "sites": [["Tl", "4e", 0.1752, 0.008, 0.313], ["Tl", "4e", 0.2458, 0.5123, 0.4899], ["Ce", "4e", 0.3383, 0.0226, 0.6518], ["P", "4e", 0.0329, 0.0063, 0.4533], ["P", "4e", 0.4324, 0.5118, 0.3349], ["S", "4e", 0.0519, 0.2447, 0.6005], ["S", "4e", 0.0733, 0.7485, 0.0998], ["S", "4e", 0.2194, 0.0004, 0.7659], ["S", "4e", 0.2609, 0.0204, 0.4885], ["S", "4e", 0.4106, 0.0529, 0.2159], ["S", "4e", 0.4497, 0.7477, 0.3991], ["S", "4e", 0.4736, 0.238, 0.8943]]}}, "measured": ["Measured at 175 K: a = 9.270 Å, b = 6.675 Å, c = 20.486 Å and β = 108.41° (McGuire et al., Chemistry of Materials, 2005; COD 4000520). The relaxed volume is 1.0% smaller. In the measured cell, the relaxed fractional coordinates put every atom within 0.10 Å of its measured place."], "notes_on_the_results": {"notes": ["Relaxed Tl₂CeP₂S₇: space group P2_1/c, 48 atoms in the primitive cell, 24.80 Å³ per atom, 4.66 g/cm³", "Neighbours: Tl1 has 9 S at 3.12 to 3.63 Å. Tl2 has 10 S at 3.22 to 3.75 Å [1 more S at 4.44 Å]. Ce has 8 S at 2.88 to 3.13 Å. P1 has 3 S (1 at 2.02, 1 at 2.04 and 1 at 2.05 Å) and 1 P at 2.21 Å. P2 has 4 S (3 at 2.05 and 1 at 2.08 Å). S1, S2, S3, S4 and S6 have 1 P at 2.02 to 2.05 Å, 1 Ce at 2.88 to 3.13 Å and 3 Tl at 3.12 to 3.75 Å. S5 has 1 P at 2.08 Å, 2 Ce at 3.01 and 3.05 Å and 1 Tl at 3.30 Å. S7 has 1 P at 2.05 Å, 1 Ce at 2.90 Å and 3 Tl (1 at 3.20, 1 at 3.25 and 1 at 3.70 Å). The shortest Ce–P distance is 3.44 Å and Tl–P 3.48 Å.", "Formation energy: −0.768 eV per atom, from hcp Tl (space group P6_3/mmc), fcc Ce (space group Fm-3m), black P (space group Cmce; measured enthalpies usually start from red P or else from white P, which lies higher) and orthorhombic S₈ (space group Fddd).", "Magnetism: antiferromagnetic, with no net moment. Spins are parallel out to 6.70 Å, and opposed in all of the Ce–Ce pairs at 7.29 Å and in all at 7.63 Å. The spins form (001) layers 3.9 to 5.9 Å apart, two up and two down. The moments within atomic spheres, whose radii are about 0.4 of each atom's shortest bond and so grow with it, are Ce ±0.95 μB. A doubled cell would be over our limit of 80 atoms, so spins that are one cell apart were parallel in every start.", "This is the lowest state found from eight collinear starts. On one structure close to the final one, rougher runs with fewer k-points give the states these energies in meV per Ce, by the share of Ce–Ce pairs that are opposed: parallel, 0; this order (none at 5.39 Å and all at 7.29 Å), +0.2; all at 5.39 Å and all at 7.29 Å, +0.8. With each relaxed and with the full k-points, this state lies 1.2 meV per Ce below parallel spins.", "Band gap (vdW-DF3-opt2): 0.17 eV, indirect, from a point near k = (0.01, 0.37, −0.44) to the zone-boundary point k = (0.5, 0, −0.5). The least direct gap is 0.20 eV, at the zone-boundary point k = (0.5, 0, −0.5). Spin–orbit coupling, which is left out, may narrow or close this gap. In our tests on 202 insulators with thallium, pooled over methods from PBE and r²SCAN to hybrids and G₀W₀, it took 0.15 eV off the gap in the median, and up to 1.0. Here k is in the reciprocal axes of the conventional cell."]}, "run_times": {"this_calculation": ["The learned potential PET-MAD, first guess at the structure, which DFT may not use (48 atoms): 18 s on 4 vCPUs (AMD EPYC).", "VASP, vdW-DF3-opt2 single point, 10 runs (48 atoms): from 5.9 min (8 k-points, light settings) to 46 min (32 k-points, spin-polarised) on 32 vCPUs, summing to 3.3 h.", "The learned potential PET-OMat, finite-difference Hessian to precondition DFT's relaxation, 5 runs (48 atoms): 13 to 25 s each on 4 vCPUs, summing to 97 s.", "VASP, vdW-DF3-opt2 relaxation, 5 runs (48 atoms, spin-polarised): from 68 min (8 k-points, 3 steps) to 4.6 h (8 k-points, 8 steps) on 32 vCPUs, summing to 13 h.", "VASP, vdW-DF3-opt2 single point with band energies (48 atoms, 18 k-points, bands at 83 k-points, spin-polarised): 85 min on 32 vCPUs (AMD EPYC).", "Together these used 579 vCPU-hours."]}}